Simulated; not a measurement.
{"formula": "Mg2NiTa2O8", "space_group": "C2/c", "property": "magnetic ordering temperature, exchange couplings and magnons", "method": {"name": "r²SCAN+U (U = 2.4 eV on Ni) fit to collinear orders' energies, with a classical Monte Carlo", "program": "The DFT code and UppASD 6.0.2", "known_error": "On oxides and fluorides with a U it was mostly too low, and came within a quarter of the measured ordering temperature for 7 of 9 in our first test but only 1 of 11 in a second, where it gave 0.1 to 2 times the measured one, and it was far too high for a ferromagnetic iodide."}, "notes": ["These values belong to the calculated collinear order, which may well not be the real one, and another order would have others.", "The couplings are from the energies of collinear orders, with the relaxed crystal held. 13 runs were made, in cells of up to 52 atoms. The k-meshes have 16 to 36 points.", "The Curie–Weiss temperature is much rougher than an ordering temperature, and can have the wrong sign where couplings compete.", "A coupling's neighbours are the number of such pairs that an atom of its first site has, on average.", "With the same couplings, quantum spins S would have mean-field and Curie–Weiss temperatures (S + 1)/S times as large as these classical ones.", "With a U the couplings and magnons may still be too strong. Classical spins order too low, which can hide that in the temperature.", "The values leave out spin–orbit coupling.", "The remaining notes are on the crystal's structure and ground state.", "In our tests on oxides of divalent Mn or Ni, the gap in r²SCAN with a U was mostly too narrow, by up to 1.8 eV.", "r²SCAN+U can choose the wrong magnetic order, or give one to a crystal that really has none."], "caution": "Some of these results are doubtful; see the notes after them.", "values": {"curie_temperature_K": null, "mean_field_temperature_K": 11, "curie_weiss_temperature_K": 11, "model_keeps_the_order": null, "magnon_bandwidth_meV": null, "mean_spins_with_what_they_induce_μB": {"Ni": 2.0}, "chief_couplings": [{"pair": "Ni–Ni", "distance_Å": 3.07, "neighbours": 2, "J_meV": 1.38}, {"pair": "Ni–Ni", "distance_Å": 4.95, "neighbours": 2, "J_meV": -0.04}, {"pair": "Ni–Ni", "distance_Å": 5.91, "neighbours": 2, "J_meV": 0.04}]}, "structure": {"cell": {"a": 18.773, "b": 5.912, "c": 5.131, "beta": 89.84}, "sites": [["Mg", "8f", 0.228, 0.1425, 0.2459], ["Ni", "4e", 0, 0.1424, 0.25], ["Ta", "8f", 0.1144, 0.3335, 0.7451], ["O", "8f", 0.0582, 0.1216, 0.5859], ["O", "8f", 0.0694, 0.3875, 0.0832], ["O", "8f", 0.1858, 0.3974, 0.4563], ["O", "8f", 0.1906, 0.1453, 0.8827]], "relaxed_in": "r²SCAN+U (U = 2.4 eV on Ni)", "starting_structure": "a calculated one from the Materials Project"}, "ground_state": {"method": "r²SCAN+U", "program": "dft", "energy_above_hull_meV_per_atom": 28, "magnetic_order": "ferromagnetic", "kind_of_order_is_decided_in_this_method": false}, "notes_on_the_results": {"notes": ["They are fitted to E = −Σ J e·e over pairs of unit vectors, so a positive J favours parallel spins. There are 5 couplings, out to 9.8 Å, which take in those of longer bonds. Of the couplings, 2 are too small to tell from none, and taken as none. The fit misses the energies by 0.02 meV per spin, where those energies span 2.9 meV per spin.", "All of one atom's couplings add up to: Ni +2.76 meV.", "Cooled in UppASD, the model ends in a spiral or canted state, 0.01 meV per spin below this order. That gain is 0.5% of the cooled state's energy. In that state the Ni–Ni pairs at 4.95 Å that are parallel in this order have a mean cosine of −1.00, and the Ni–Ni pairs at 5.91 Å that are parallel in this order have a mean cosine of −1.00. The gain is under twice what the fit misses its own energies by, so it doesn't show which state is really lower.", "In a classical Monte Carlo (UppASD) the cooled state orders at 0.65 K, against 11 K in mean field. Since that state isn't the collinear order that was calculated, only the mean-field figure, which is nearly the same for both, is given as a value. Its couplings of over a twentieth of the strongest join the spins only into chains. The Monte Carlo's figure then rests on what little holds the order together, and on the shape of the sample that was simulated, so it isn't given as a value. Whether and where the real crystal orders would also depend on quantum fluctuations and on the anisotropy, which is left out.", "The remaining notes are on the crystal's structure and ground state.", "The magnetic order is undecided, since the lowest states are too close to rank with confidence."]}, "run_times": {"this_property": ["r²SCAN+U single point, 13 runs (spin-polarised): from 13 s (26 atoms, 36 k-points) to 42 s (52 atoms, 24 k-points) on 16 vCPUs (AMD EPYC), summing to 5.2 min.", "UppASD, classical Heisenberg Monte Carlo temperature scan with the model's ground state (2 spins and 6 couplings per cell, supercells of some thousands of spins): 26 s on 16 vCPUs (AMD EPYC).", "Together these used 89 vCPU-minutes."]}}